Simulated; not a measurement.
{"formula": "Al2Si2O7", "space_group": "C2/c", "property": "large polarons", "method": {"name": "r²SCAN, by Fröhlich's model and Feynman's solution of it, from the band masses, the Born charges and the vibrations at Γ", "program": "dft", "known_error": "In our tests on six simple semiconductors and halides, the electrons' coupling lay within 20% of the value that follows from measurements in five (listed by Devreese, arXiv:cond-mat/0004497) and was half of it in CuCl (whose measured phonon we took from memory), and holes, edges of d or f bands and compounds of Pb, Bi or Po weren't tested."}, "notes": ["Masses are in electron masses, at the polar phonons' energy from each band edge, and α is the Fröhlich coupling. The model leaves out short-range forces, which can trap a carrier whatever its α.", "The remaining notes are on the crystal's structure and ground state.", "The gap in r²SCAN is typically 20 to 30% too narrow, by our tests."], "values": {"electron_frohlich_coupling": 1.7, "electron_polaron_binding_meV": 170, "electron_polaron_mass_m_e": 0.62, "hole_frohlich_coupling": 5.79, "hole_polaron_binding_meV": null, "hole_polaron_mass_m_e": null, "mean_longitudinal_polar_phonon_meV": 98}, "structure": {"cell": {"a": 6.91, "b": 7.656, "c": 9.4, "beta": 111.5}, "sites": [["Al", "8f", 0.1753, 0.0743, 0.4782], ["Si", "8f", 0.2386, 0.2533, 0.7953], ["O", "4e", 0, 0.6817, 0.25], ["O", "8f", 0.1078, 0.0901, 0.1055], ["O", "8f", 0.2144, 0.4209, 0.106], ["O", "8f", 0.2192, 0.2685, 0.366]], "relaxed_in": "r²SCAN", "starting_structure": "a calculated one from the Materials Project"}, "ground_state": {"method": "r²SCAN", "program": "dft", "energy_above_hull_meV_per_atom": 8, "magnetic_order": "none"}, "notes_on_the_results": {"notes": ["ε∞ is 2.71 and ε₀ is 6.36, and 1/ε∞ − 1/ε₀, as a mean over directions, is 0.212. The longitudinal polar modes that screen most lie between 51 and 145 meV.", "Electrons, at Γ: the conductivity mass is 0.45, and α uses ⟨√m⟩² = 0.44. Summed over the polar modes, α is 1.70, and with a mean phonon of 98 meV the length √(ħ/2mω) is 9.4 Å. The polaron is bound by 170 meV, and its mass is 0.62.", "Holes, at Γ: the conductivity mass is 5.3, and α uses ⟨√m⟩² = 5.1. Summed over the polar modes, α is 5.79, and with a mean phonon of 97 meV the length √(ħ/2mω) is 2.8 Å. The polaron is bound by 627 meV, and its mass is 45. With the band's anisotropy, the coupling adds to the polaron's mass, to first order, as α = 7.09 would in a round band. By direction and band, the masses run from about 1.9 to 15 or more, so one mass stands for them only roughly. The polaron's binding and mass count as no value, since so strongly coupled a carrier may well trap itself and hop, which a large polaron's model doesn't describe. Many carriers would lie further from the edge than the band was followed, so the conductivity mass and the polaron's mass are rough.", "Each band within 0.12 eV of an edge is calculated out to 0.4 Å⁻¹ from it, and interpolated smoothly between the calculated directions. The conductivity mass is from the carriers' mean squared speed in those bands, by Boltzmann's weights. Their kT is set to two fifths of the phonons' energy, so that a parabolic band's current would be carried at that energy.", "For the coupling and the range of masses, a band is taken as a parabola in each direction, which understates α and the polaron's mass where it flattens further out. Where it doesn't reach the phonons' energy, the parabola is fitted where it comes nearest to that, and is rough. In the coupling, a split-off band counts by its Boltzmann factor at 300 K, or is left out if it's over 0.04 eV away and flat in some direction. A polaron's mass is the conductivity mass times the factor that Feynman's whole solution gives for the ellipsoid that best fits its band."]}, "run_times": {"this_property": ["r²SCAN DFPT Γ-point phonons, permittivity and Born charges with their ground state (22 atoms, 45 k-points, 45-point k-mesh for the density and further k-points of its own for the field's response): 4 s on one H100 GPU.", "r²SCAN single point with band energies (22 atoms, 45 k-points, bands at 105 k-points): 7 s on 16 vCPUs (AMD EPYC).", "Together these used 1.9 vCPU-minutes and 4 s of an H100."]}}